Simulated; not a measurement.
{"material": "amorphous Ga₅₇Sn₄₃ oxide", "family": "amorphous oxide semiconductors", "design": {"base": "Sn", "second": "Ga", "second_percent": 57, "third": null, "third_percent": 0, "fourth": null, "fourth_percent": 0}, "nominal_atomic_percent": {"Ga": 20.99, "O": 63.17, "Sn": 15.84}, "method": "One cell of this glass, which learned potentials quenched from the melt and DFT then relaxed. One cell's values scatter about the glass's. Springs kept the hot anions from pairing. So fast a quench leaves more disorder than a real glass has, and the composition may really crystallise or unmix. VASP then calculated the cells in r²SCAN+rVV10 at one k-point, without spin. A cell counts as relaxed if no force is over 0.15 eV/Å. A learned potential proposes how the ions follow a strain or a field, and directions in which it slides are pinned. That can leave one cell's modulus a fifth too high. The moduli are Voigt's averages, an upper bound. Neighbours are counted within 1.32 times the cation's usual distance to its three nearest anions, and their means are over the cations. The mean bond length averages each kind of bond's median. The formation energy is from the elements' crystals and molecules, whose runs had their own cutoff and k-meshes, with no correction. The electrons' responses are plain r²SCAN's. ε∞ is from our DFT code, by perturbation theory on a 3×3×3 mesh, with the cells as VASP had relaxed them. The ions' part of κ is VASP's, with Born charges from a finite field at one k-point. The spectrum is VASP's, of independent electrons on a 3×3×3 mesh, with the empty bands raised by HSE06's shift. Tauc's line is fitted where α is 30,000 to 200,000 per cm, and no gap is given where it ends well below the cells' lowest transitions. The index is at 633 nm, from our DFT code's ε∞, with that spectrum's dispersion.", "check_against_measurements": {"summary": "Against measurements on dense films and bulk glasses of oxides and oxynitrides, this method's mean error, and its root-mean-square error in a change, were: density 1% low and 5% (45 cases); Young's modulus 18% low and 21% (29 cases); index 1% high and 3% (34 cases); dielectric constant κ 3% low and 37% (76 cases); Tauc gap 13% low and 23% (31 cases, and 1 with no value). Over amorphous materials of all sorts, they were 1% high and 2% for 50 bond lengths, and 1% high and 13% for 53 coordination numbers. No formation energy or thermal conductivity was compared. Those cases had ε∞ from VASP's finite field at one k-point, so the index and κ with our DFT code's ε∞ haven't been compared with measurements.", "properties": {"density": {"bar": "met", "least_change_taken_as_resolved": "12%"}, "Young's modulus": {"bar": "missed, with an error in a change of 21% (23% among films), against a bar of 11% and 64% for predicting no change", "least_change_taken_as_resolved": "26%"}, "refractive index": {"bar": "missed, with an error in a change of 4.1% among films, against a bar of 3.5% and 19% for predicting no change", "least_change_taken_as_resolved": "7%"}, "dielectric constant κ": {"bar": "missed, with an error in a change of 37% (45% among films), against a bar of 15% and 90% for predicting no change", "least_change_taken_as_resolved": "57%"}, "mean bond length": {"bar": "missed, with an error in a change of 2.7% among films, against a bar of 2% and 22% for predicting no change", "least_change_taken_as_resolved": "4%"}, "mean coordination number": {"bar": "missed, with an error in a change of 13% (15% among films), against a bar of 10% and 69% for predicting no change", "least_change_taken_as_resolved": "17%"}}}, "atoms_in_the_cell": {"Ga": 22, "O": 65, "Sn": 16}, "density_g_per_cm3": 6.021, "youngs_modulus_gpa": 144.008, "mean_coordination": 5.237, "mean_bond_length_angstrom": 1.987, "formation_energy_ev_per_atom": -1.886, "static_dielectric_constant": 12.77, "refractive_index": 2.044, "bulk_modulus_gpa": 120.78, "shear_modulus_gpa": 55.333, "electronic_dielectric_constant": 4.016, "hse06_gap_between_levels_at_gamma_ev": 2.789, "failures": [], "structure_from_the_learned_potential": {"cubic_cell_side_angstrom": 10.728, "positions_angstrom": {"Ga": [[9.206, 8.204, 0.509], [3.427, 1.796, 10.023], [0.22, 2.179, 0.129], [4.375, 8.931, 10.289], [7.085, 1.225, 6.605], [3.59, 4.284, 1.942], [6.879, 0.494, 3.259], [6.597, 5.901, 7.075], [9.229, 6.795, 8.186], [2.685, 7.434, 7.102], [10.485, 8.025, 3.283], [6.156, 3.433, 4.849], [4.416, 1.028, 4.984], [10.031, 5.838, 5.659], [9.034, 2.699, 8.365], [6.573, 6.653, 10.204], [10.266, 1.825, 5.995], [6.546, 8.633, 2.1], [4.367, 10.487, 1.797], [10.065, 10.366, 8.888], [8.056, 3.06, 1.852], [5.833, 3.277, 10.703]], "O": [[4.035, 5.374, 3.423], [6.134, 5.283, 5.291], [2.695, 0.286, 5.354], [10.694, 0.541, 1.305], [2.185, 3.639, 2.992], [10.028, 3.218, 1.502], [0.348, 5.605, 1.609], [8.712, 4.283, 9.212], [7.375, 6.783, 8.619], [0.067, 0.181, 6.991], [6.646, 1.59, 4.755], [1.654, 8.711, 6.192], [2.561, 8.386, 0.062], [4.369, 2.914, 1.059], [8.141, 4.957, 1.199], [1.147, 10.099, 9.256], [0.094, 5.916, 7.394], [9.664, 8.671, 7.865], [3.325, 6.316, 5.762], [7.345, 7.819, 0.618], [4.963, 0.545, 3.299], [5.79, 7.551, 6.432], [7.55, 9.536, 3.316], [6.344, 0.024, 1.234], [0.111, 2.994, 7.37], [8.438, 6.013, 6.602], [1.917, 1.592, 0.28], [5.671, 5.093, 10.698], [8.609, 2.379, 6.557], [3.024, 1.377, 8.131], [1.612, 7.506, 3.254], [3.101, 3.731, 9.23], [9.949, 1.475, 9.502], [2.565, 10.223, 2.38], [4.282, 2.927, 4.838], [3.625, 8.983, 7.833], [5.177, 2.175, 9.367], [0.899, 5.042, 4.846], [6.14, 2.954, 6.76], [5.194, 0.416, 6.593], [0.25, 8.571, 1.176], [0.33, 9.73, 3.835], [7.661, 1.18, 8.489], [9.315, 4.987, 4.038], [9.788, 6.846, 10.039], [6.932, 3.911, 3.137], [6.327, 7.034, 3.15], [9.08, 7.351, 2.348], [8.854, 9.834, 10.28], [4.214, 8.689, 4.38], [2.37, 6.237, 8.505], [5.89, 9.724, 9.275], [4.902, 7.306, 9.643], [7.492, 9.957, 6.565], [2.677, 3.775, 6.706], [5.109, 5.029, 7.976], [4.817, 8.69, 1.446], [9.863, 7.683, 5.035], [8.364, 1.429, 2.617], [9.251, 0.363, 4.981], [7.373, 2.382, 0.282], [0.621, 3.975, 10.013], [3.044, 5.629, 0.736], [3.73, 10.7, 0.001], [0.072, 2.306, 4.2]], "Sn": [[3.941, 5.57, 9.589], [1.603, 10.212, 0.552], [7.831, 5.803, 3.003], [2.338, 9.288, 4.22], [4.384, 3.06, 7.634], [2.137, 10.468, 7.357], [10.112, 0.673, 3.183], [7.177, 0.355, 10.201], [9.785, 4.97, 0.036], [5.671, 9.327, 7.302], [1.296, 4.398, 8.114], [4.942, 6.861, 4.632], [1.738, 7.061, 1.279], [9.389, 9.396, 6.023], [0.246, 4.13, 3.142], [2.862, 4.481, 4.849]]}}, "structure_relaxed_by_dft": {"cubic_cell_side_angstrom": 10.725, "positions_angstrom": {"Ga": [[9.205, 8.203, 0.508], [3.431, 1.805, 10.041], [0.214, 2.181, 0.136], [4.368, 8.925, 10.274], [7.087, 1.227, 6.6], [3.602, 4.281, 1.941], [6.874, 0.497, 3.255], [6.599, 5.887, 7.083], [9.235, 6.79, 8.177], [2.668, 7.428, 7.111], [10.48, 8.017, 3.276], [6.163, 3.433, 4.851], [4.402, 1.031, 4.988], [10.036, 5.826, 5.655], [9.037, 2.715, 8.347], [6.578, 6.643, 10.205], [10.26, 1.834, 5.983], [6.546, 8.638, 2.094], [4.356, 10.486, 1.795], [10.053, 10.374, 8.874], [8.056, 3.065, 1.846], [5.848, 3.268, 10.696]], "O": [[4.034, 5.387, 3.423], [6.134, 5.285, 5.289], [2.682, 0.286, 5.366], [10.677, 0.534, 1.307], [2.192, 3.636, 2.992], [10.024, 3.227, 1.5], [0.361, 5.603, 1.614], [8.71, 4.301, 9.205], [7.375, 6.8, 8.613], [0.063, 0.189, 6.995], [6.648, 1.59, 4.753], [1.641, 8.71, 6.199], [2.551, 8.383, 0.054], [4.371, 2.893, 1.054], [8.129, 4.97, 1.186], [1.141, 10.096, 9.257], [0.116, 5.926, 7.39], [9.652, 8.67, 7.857], [3.326, 6.315, 5.767], [7.342, 7.832, 0.607], [4.953, 0.535, 3.309], [5.787, 7.548, 6.433], [7.575, 9.537, 3.312], [6.337, 0.024, 1.236], [0.117, 3.005, 7.358], [8.439, 5.974, 6.599], [1.912, 1.593, 0.297], [5.666, 5.086, 10.714], [8.6, 2.412, 6.532], [3.017, 1.377, 8.14], [1.622, 7.5, 3.262], [3.106, 3.722, 9.243], [9.952, 1.487, 9.491], [2.552, 10.214, 2.385], [4.278, 2.933, 4.836], [3.62, 8.986, 7.844], [5.192, 2.158, 9.362], [0.906, 5.039, 4.843], [6.138, 2.953, 6.764], [5.187, 0.413, 6.597], [0.25, 8.571, 1.19], [0.324, 9.726, 3.847], [7.682, 1.161, 8.469], [9.313, 4.98, 4.022], [9.803, 6.849, 10.035], [6.917, 3.913, 3.126], [6.324, 7.045, 3.159], [9.07, 7.339, 2.344], [8.852, 9.839, 10.28], [4.209, 8.691, 4.388], [2.373, 6.232, 8.519], [5.893, 9.725, 9.277], [4.906, 7.299, 9.624], [7.484, 9.949, 6.553], [2.683, 3.78, 6.71], [5.114, 5.01, 7.985], [4.807, 8.681, 1.44], [9.849, 7.673, 5.031], [8.362, 1.433, 2.616], [9.241, 0.368, 4.982], [7.393, 2.368, 0.265], [0.622, 3.979, 10.009], [3.046, 5.627, 0.736], [3.725, 10.698, 10.721], [0.079, 2.302, 4.181]], "Sn": [[3.945, 5.563, 9.59], [1.594, 10.211, 0.555], [7.82, 5.802, 3.001], [2.332, 9.287, 4.228], [4.382, 3.04, 7.637], [2.13, 10.468, 7.368], [10.099, 0.665, 3.184], [7.179, 0.355, 10.191], [9.785, 4.976, 0.037], [5.673, 9.322, 7.308], [1.302, 4.399, 8.116], [4.944, 6.866, 4.637], [1.744, 7.063, 1.284], [9.38, 9.39, 6.013], [0.254, 4.127, 3.137], [2.867, 4.483, 4.852]]}}, "run_times": ["r²SCAN response to a field in our DFT code, 4 runs (98 to 103 atoms): 26 to 30 s each on one H100."]}